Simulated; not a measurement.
{"material": "amorphous Ge₂₉Ga₂₈Te₂₆Se₁₇", "nominal_atomic_percent": {"Ga": 28.0, "Ge": 29.0, "Se": 17.0, "Te": 26.0}, "how_its_cells_were_made": "A learned potential (a NEP) cooled 6 melts of about 100 atoms (starting temperature 1200 K) at 0.7 K/ps, under 0.3 GPa, and another, PET-MAD, annealed them. VASP, in r²SCAN+rVV10 without spin, then relaxed each glass's atoms and volume at 0 K. The melts were cooled under a load, which was chosen to bring six trial glasses near their measured densities. So fast a quench leaves more disorder than a real glass has, and the composition may really crystallise or unmix.", "cells": 6, "density": {"method": "The volume that VASP's r²SCAN+rVV10 gave after the learned potential's quench.", "known_error": "It was about 4% under the measured density in 32 chalcogenide glasses and films.", "g_per_cm3": 5.19}, "thermal_conductivity": {"method": "Calculated by the harmonic theory of Allen and Feldman, in r²SCAN+rVV10 without spin, by our plane-wave PAW DFT code. That relaxed each cell's atoms again at its volume, to 0.003 eV/Å, and found its force constants by perturbation theory, at 420 eV and Γ. They were interpolated to 4×4×4 wavevectors, with the long-ranged forces of the Born charges. Those forces are left out in cell 2, where the filled and empty levels at that k-point, which may be a defect's, lie within 0.5 eV, and the levels there are smeared by 0.05 eV. A mode's diffusivity sums its couplings to the others by the heat flux, and we gave that sum's delta function a Gaussian's standard deviation of 0.43 to 0.46 meV, which is four spacings of the lower half of the modes. The modes have Bose–Einstein statistics, and the structure is frozen at every temperature. Anharmonicity, the long free paths of sound waves, any electrons' heat and a film's interfaces are left out.", "known_error": "It usually reads low, and it failed its check on changes. For about 35 chalcogenide glasses and films at room temperature, it gave a median of about 0.75 of the measured value, and 0.6 to 1.15 for eight in ten. Most bulk selenides read about 0.7, as did Ge₂Sb₂Te₅, the best-measured film, while one laboratory's films and two Te-rich glasses mostly read high. It followed the changes among bulk Ge–Ga–Se glasses, but among like tellurides it did worse than assuming none. Other temperatures are unchecked, and many such glasses soften or crystallise below 600 K.", "numerical_tests": "In tests on about ten chalcogenide cells, another k-point moved the value at 300 K by up to 4%, and the recommended 500 eV by about 1% at most. Leaving out the Born charges' forces lowered it by 2 to 6%. VASP's force constants, with our own sum, gave 7% more in one cell. Twice the atoms moved GeSe₂'s by −1 ± 3%.", "at_300_k_w_per_m_k": 0.204, "its_standard_error_over_the_cells": 0.002, "by_cell_at_300_k_w_per_m_k": {"1": 0.207, "2": 0.199, "3": 0.198, "4": 0.205, "5": 0.21, "6": 0.205}, "thermal_diffusivity_at_300_k_mm2_per_s": 0.144, "by_temperature_w_per_m_k": {"100 K": 0.18, "150 K": 0.194, "200 K": 0.199, "250 K": 0.202, "300 K": 0.204, "400 K": 0.205, "500 K": 0.206, "600 K": 0.207}}, "minimum_thermal_conductivity": {"method": "Cahill and Pohl's formula, for comparison, with the speeds of sound from Voigt's averages of VASP's r²SCAN+rVV10 elastic constants. For those a learned potential proposed how the ions follow a strain.", "known_error": "It reads high. For about 35 chalcogenides, the value at 300 K was a median 1.3 times the measured one, and 1.1 to 2.1 for eight in ten. Such cells' Young's moduli average about 14% under the measured ones, so the speeds are probably a little low.", "longitudinal_and_transverse_speeds_km_per_s": [3.15, 1.82], "at_300_k_w_per_m_k": 0.4, "at_high_temperature_w_per_m_k": 0.41}, "thermodynamics": {"method": "Our harmonic sums over the same r²SCAN+rVV10 modes of our DFT code, at constant volume.", "known_error": "They weren't checked against measurements. They leave out anharmonicity, expansion, the glass transition and the configurational entropy.", "heat_capacity_j_per_g_k": {"100 K": 0.201, "150 K": 0.24, "200 K": 0.258, "250 K": 0.267, "300 K": 0.273, "400 K": 0.278, "500 K": 0.281, "600 K": 0.283}, "vibrational_entropy_at_300_k_j_per_k_and_mole_of_atoms": 39.8, "zero_point_energy_mev_per_atom": 26.3}, "vibrations": {"method": "Our sums over the same harmonic r²SCAN+rVV10 modes and Allen–Feldman diffusivities of our DFT code, with the cells pooled. A participation ratio is 1 where all atoms share a mode's energy equally.", "known_error": "They weren't checked against measurements. In four cells of various glasses, VASP's wavenumbers agreed within about 5 cm⁻¹ (root mean square). So small a cell describes the lowest band poorly, and overstates a localised mode's participation ratio.", "columns": ["per cent of the modes", "their mean diffusivity in mm²/s", "per cent of the conductivity at 300 K", "their mean participation ratio at Γ", "per cent of the infrared intensity at Γ, by the Born charges of cells 1, 3, 4, 5 and 6"], "by_wavenumber_per_cm": {"0 to 20": [0.6, 1.333, 6.0, 0.09, 0.0], "20 to 40": [5.2, 0.43, 16.3, 0.37, 1.2], "40 to 60": [10.8, 0.283, 22.1, 0.45, 2.3], "60 to 80": [13.3, 0.217, 20.9, 0.52, 3.6], "80 to 100": [11.1, 0.149, 11.8, 0.49, 4.1], "100 to 120": [5.5, 0.1, 3.9, 0.34, 4.7], "120 to 140": [5.3, 0.095, 3.5, 0.31, 6.6], "140 to 160": [6.8, 0.081, 3.8, 0.3, 9.7], "160 to 180": [6.7, 0.061, 2.8, 0.28, 10.2], "180 to 200": [7.2, 0.054, 2.6, 0.25, 14.7], "200 to 220": [7.3, 0.051, 2.5, 0.22, 14.6], "220 to 240": [6.6, 0.043, 1.9, 0.2, 10.1], "240 to 260": [5.4, 0.029, 1.0, 0.16, 8.0], "260 to 280": [5.4, 0.02, 0.7, 0.11, 7.5], "280 to 300": [2.2, 0.005, 0.1, 0.05, 2.1], "300 to 320": [0.5, 0.002, 0.0, 0.04, 0.7]}}, "dielectric_response": {"method": "Perturbation theory in r²SCAN+rVV10 by our DFT code, on one shifted k-point, with the ions' part from the harmonic modes at Γ. One soft mode can dominate that part in a cell, so these are medians over cells 1, 3, 4, 5 and 6.", "known_error": "These weren't checked against measurements, and defect levels in a quenched cell's gap can inflate them. In 99 chalcogenide cells the electronic constant was a median 6% above that of a method in VASP, and the static one 9%. In cells 1, 3, 4, 5 and 6, the program warned that the k-points may be too few for this response.", "electronic_dielectric_constant": 12.9, "static_dielectric_constant": 20.1, "mean_born_charges_e": {"Ga": 2.22, "Ge": 0.75, "Se": -2.29, "Te": -1.76}}, "run_times": ["r²SCAN+rVV10 relaxation, perturbation theory with a field and Allen–Feldman sums in our DFT code, 5 runs (100 atoms): 3,102 to 3,490 s each on 16 vCPUs (AMD EPYC).", "r²SCAN+rVV10 relaxation, perturbation theory and Allen–Feldman sums in our DFT code (100 atoms): 3,270 s on 16 vCPUs (AMD EPYC)."]}